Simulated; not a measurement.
{"formula": "SrAuScSe3", "space_group": "P2_1/m", "property": "Seebeck coefficient against doping and temperature", "of": {"carriers": "electrons"}, "method": {"name": "Boltzmann equation at a constant relaxation time, on r²SCAN's bands with spin–orbit coupling", "program": "The DFT code and BoltzTraP2 26.3.1", "known_error": "In our tests on six undoped semimetals at 300 K, it had the wrong sign in four, and missed the measured coefficients by 9 to 177 μV/K. In later tests with the DFT code on ScAs and WSi₂, whose bands overlap by over 1 eV, it had the right signs, and missed their small coefficients by up to 7 μV/K. In our tests on 18 doped crystals with gaps under 1 eV in r²SCAN, it missed 76 measured coefficients by 24 μV/K in the median, and nine in ten by under 100. Our checks add no k-points between the lines that a note describes, so a value can occasionally be off by several times what they show, above all where many bands cross near an edge, as in a supercell."}, "notes": ["The undoped values hang on the gap, and the coefficient above all on the assumption that electrons and holes have the same relaxation time.", "Each mass is that of one parabolic band with as many electrons and the same conductivity or Seebeck coefficient. Those are of the electrons alone, and count the undoped crystal's own among them.", "While one sign of carrier conducts, the coefficient depends on how the relaxation time changes with energy, and not on its length. The second set of values has scattering in proportion to the density of states, which in doped crystals missed measurements by more, nearly always falling short, and sometimes had the wrong sign.", "Doping only moves the Fermi level in the static crystal's bands, which is crude at 10²¹ per cm³. Phonon drag and polarons are left out, and whether the crystal can be so doped or so heated isn't calculated."], "caution": "Some of these results are doubtful; see the notes after them.", "values": {"net_doping_per_cm3": [1e+18, 1e+19, 1e+20, 1e+21], "seebeck_coefficient_microvolt_per_K": {"300 K": [-30, -133, -84, null], "600 K": [-15, -49, -125, null], "900 K": [-21, -34, -110, null]}, "seebeck_coefficient_with_scattering_by_density_of_states_microvolt_per_K": {"300 K": [-59, null, -34, null], "600 K": [-38, -43, -58, null], "900 K": [-43, -47, -68, null]}, "seebeck_coefficient_by_axis_microvolt_per_K": {"best conducting": {"300 K": [15, -99, -101, null], "600 K": [54, 21, -153, null], "900 K": [57, 45, -163, null]}, "second": {"300 K": [-175, -208, -68, null], "600 K": [-160, -178, -96, null], "900 K": [-156, -161, -56, null]}, "third": {"300 K": [-29, -87, -41, null], "600 K": [20, -4, -92, null], "900 K": [7, -5, -96, null]}}, "conductivity_over_relaxation_time_1e18_per_ohm_m_s": {"300 K": [0.66, 1.1, 5.6, null], "600 K": [2.3, 2.4, 5.4, null], "900 K": [4.5, 4.6, 6.3, null]}, "conductivity_over_relaxation_time_by_axis_1e18_per_ohm_m_s": {"best conducting": {"300 K": [1.5, 2.0, 8.4, null], "600 K": [4.6, 4.5, 8.3, null], "900 K": [8.3, 8.2, 9.3, null]}, "second": {"300 K": [0.45, 1.0, 8.0, null], "600 K": [2.2, 2.5, 7.7, null], "900 K": [4.9, 5.2, 9.1, null]}, "third": {"300 K": [0.085, 0.13, 0.3, null], "600 K": [0.2, 0.2, 0.32, null], "900 K": [0.33, 0.33, 0.4, null]}}, "undoped_seebeck_coefficient_microvolt_per_K": {"300 K": -4, "600 K": -11, "900 K": -20}, "undoped_seebeck_coefficient_with_scattering_by_density_of_states_microvolt_per_K": {"300 K": -57, "600 K": -37, "900 K": -43}, "undoped_seebeck_coefficient_by_axis_microvolt_per_K": {"best conducting": {"300 K": 39, "600 K": 57, "900 K": 58}, "second": {"300 K": -156, "600 K": -157, "900 K": -155}, "third": {"300 K": -11, "600 K": 23, "900 K": 8}}, "undoped_conductivity_over_relaxation_time_1e18_per_ohm_m_s": {"300 K": 0.65, "600 K": 2.3, "900 K": 4.5}, "undoped_conductivity_over_relaxation_time_by_axis_1e18_per_ohm_m_s": {"best conducting": {"300 K": 1.5, "600 K": 4.6, "900 K": 8.4}, "second": {"300 K": 0.41, "600 K": 2.2, "900 K": 4.9}, "third": {"300 K": 0.083, "600 K": 0.2, "900 K": 0.33}}, "undoped_carriers_of_each_sign_per_cm3": {"300 K": 3.5e+18, "600 K": 2.1e+19, "900 K": 5.1e+19}, "fermi_level_above_the_conduction_band_bottom_eV": {"300 K": [0.01, 0.04, 0.15, null], "600 K": [0.02, 0.03, 0.13, null], "900 K": [0.02, 0.03, 0.11, null]}, "conductivity_mass_in_electron_masses": {"300 K": [0.27, 0.31, 0.51, null], "600 K": [0.45, 0.46, 0.55, null], "900 K": [0.56, 0.56, 0.6, null]}, "seebeck_mass_in_electron_masses": {"300 K": [0.32, 0.37, 0.63, null], "600 K": [0.53, 0.54, 0.6, null], "900 K": [0.58, 0.58, 0.59, null]}, "highest_power_factor_over_relaxation_time_1e10_W_per_m_K2_s": {"300 K": 4.0, "600 K": 9.0, "900 K": 12}, "doping_at_that_power_factor_per_cm3": {"300 K": 7e+19, "600 K": 2e+20, "900 K": 3e+20}, "seebeck_coefficient_at_that_power_factor_microvolt_per_K": {"300 K": -96, "600 K": -110, "900 K": -104}, "with_a_coefficient_of_at_least_100_microvolt_per_K": {"highest_power_factor_over_relaxation_time_1e10_W_per_m_K2_s": {"300 K": 4.0}, "doping_at_that_power_factor_per_cm3": {"300 K": 7e+19}, "seebeck_coefficient_at_that_power_factor_microvolt_per_K": {"300 K": -100}}, "gap_of_these_bands_eV": 0.02}, "structure": {"cell": {"a": 8.034, "b": 4.033, "c": 9.32, "beta": 105.9}, "sites": [["Sr", "2e", 0.2157, 0.25, 0.2563], ["Au", "2e", 0.1138, 0.25, 0.5823], ["Sc", "2e", 0.6787, 0.25, 0.166], ["Se", "2e", 0.0946, 0.25, 0.8595], ["Se", "2e", 0.5617, 0.25, 0.8623], ["Se", "2e", 0.6982, 0.25, 0.4644]], "relaxed_in": "r²SCAN", "starting_structure": "a calculated one from the Open Quantum Materials Database"}, "ground_state": {"method": "r²SCAN", "program": "dft", "energy_above_hull_meV_per_atom": 66, "magnetic_order": "none"}, "notes_on_the_results": {"notes": ["The undoped crystal's own electrons and holes change the coefficient by 10 μV/K or more up to 10¹⁹ per cm³ at 300 K, up to 10²⁰ at 600 K and up to 10²⁰ at 900 K, and the second set's often at heavier doping and lower temperature too. Those values hang on the gap, and on giving electrons and holes the same relaxation time. r²SCAN usually makes a gap too narrow. HSE06 gives these bands a gap of 0.50 eV.", "The bands have a gap of 0.02 eV, against a gap of 0.05 eV without spin–orbit coupling. A narrow gap or an overlap can change much with the method, and these results with it.", "Within 0.3 eV of their bottom, the conduction bands have minima at Γ (one valley).", "The sums count the calculated bands' states within 1.2 eV of the band edges, with BoltzTraP2's limit on the Fermi function's argument (fd._FD_XMAX) set to 60. For the second set, our script finds the mean squared velocity at each energy in bins of 0.005 meV, on up to eight randomly shifted k-meshes.", "BoltzTraP2 interpolated the bands from 478 k-points that symmetry leaves distinct, and misses further points near the edges by about 1 meV. The crystal's lattice planes lie up to 9.0 Å apart, so each k-point near a band edge was put on a line of 12 across the zone, at right angles to those planes. As a check, the sums were repeated with lines of half as many, and with a Fourier series that is smoother from one line to the next, and on a coarser mesh of the interpolated bands, each time with other random shifts. That changes the given tables of Seebeck coefficients and conductivities by 4% or less, with a coefficient's size taken as at least 86 μV/K and at most 500. Any that it changes by over 5%, or doesn't give, is null, as is an axis's coefficient wherever its conductivity is. So is any mass or power factor that rests on one, or itself changes by over 10%, or whose best doping isn't settled.", "A Seebeck coefficient is also null where the Fermi level would lie over 0.5 eV beyond the gap, which wasn't calculated.", "The values without an axis are for grains of all orientations side by side. In so low a symmetry the axes are the conductivity's principal ones, which are found anew at each doping and temperature. It can conduct under 5% as well along the third as it does at best, so the coefficient there is of little use, and a few carriers of the other sign can set it.", "The highest power factor is sought among the dopings of 10¹⁷ to 10²¹ per cm³ that give the coefficient the carriers' own sign, and leave the Fermi level within 0.5 eV of the gap. At 300 K its coefficient is under 100 μV/K in size, so the carriers' own conduction of heat would leave a poor thermoelectric.", "The remaining notes are on the crystal's structure and ground state.", "In r²SCAN, a gap as narrow as this crystal's is often half the real one, or less."]}, "run_times": {"this_property": ["r²SCAN+SOC single point with band energies, 4 runs (12 atoms, 180 k-points): from 60 s (bands at 35 k-points) to 2.1 min (bands at 111 k-points) on 16 vCPUs (Intel Xeon), summing to 6.2 min.", "r²SCAN+SOC single point with band energies (12 atoms, 180 k-points, bands at 223 k-points): 4.2 min on 16 vCPUs (Intel Xeon).", "BoltzTraP2, band interpolation and Boltzmann transport, 4 runs (12 atoms, 7 bands): from 13 s to 39 s (both of those: 478 irreducible k-points) on 4 vCPUs (AMD EPYC), summing to 1.8 min.", "BoltzTraP2, band interpolation and search for valleys (12 atoms, 7 bands, 261 irreducible k-points): 11 s on 4 vCPUs (AMD EPYC).", "Together these used 2.9 vCPU-hours."]}}